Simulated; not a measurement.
{"formula": "Ba6BiB3S12", "space_group": "P2_1/c", "property": "the gap and the moments in a hybrid functional", "method": {"name": "a hybrid functional, starting from the crystal as relaxed in r²SCAN+rVV10", "program": "dft", "settings": {"hybrid": "PBE0"}, "run_in": "PBE0", "as_run": ["The DFT code calculated the crystal as relaxed in r²SCAN+rVV10, with no atom moved, in PBE0, which has 25% exact exchange at every range, with the rest of exchange and correlation from PBE."], "in_general": "Bands and any moments are made self-consistent in the hybrid from the ground state's magnetic order, with atoms held and without spin–orbit coupling. The less a crystal screens, the more exact exchange it needs. In our tests against 125 nonmagnetic solids' measured gaps, HSE06 was mostly nearer where PBE0 gave under 5 eV, which averaged 0.5 too wide. PBE0 was nearer above. Beyond 6.5 eV both fell short. The DFT code gives the levels and the moments, and our own scripts find the band edges among them.", "caveats": ["Spin–orbit coupling, which is left out, may narrow this gap. In our tests on 266 insulators with bismuth, pooled over methods from PBE and r²SCAN to hybrids and G₀W₀, it took 0.45 eV off the gap in the median, and up to 1.7."]}, "notes": ["The DFT code calculated the crystal as relaxed in r²SCAN+rVV10, with no atom moved, in PBE0, which has 25% exact exchange at every range, with the rest of exchange and correlation from PBE."], "structure": {"cell": {"a": 12.902, "b": 21.126, "c": 8.367, "beta": 101.57}, "sites": [["Ba", "4e", 0.0115, 0.158, 0.3689], ["Ba", "4e", 0.109, 0.6324, 0.6601], ["Ba", "4e", 0.2638, 0.0822, 0.0638], ["Ba", "4e", 0.2694, 0.0125, 0.5518], ["Ba", "4e", 0.3678, 0.638, 0.4065], ["Ba", "4e", 0.4849, 0.6665, 0.9723], ["Bi", "4e", 0.2604, 0.2451, 0.7392], ["B", "4e", 0.0573, 0.0061, 0.7694], ["B", "4e", 0.2365, 0.7203, 0.0293], ["B", "4e", 0.4711, 0.5316, 0.7339], ["S", "4e", 0.0783, 0.0185, 0.2401], ["S", "4e", 0.0931, 0.0853, 0.7101], ["S", "4e", 0.1104, 0.205, 0.0253], ["S", "4e", 0.1335, 0.7379, 0.3938], ["S", "4e", 0.1653, 0.5477, 0.3485], ["S", "4e", 0.2296, 0.6346, 0.0339], ["S", "4e", 0.2631, 0.1533, 0.4225], ["S", "4e", 0.3365, 0.5571, 0.732], ["S", "4e", 0.3462, 0.7401, 0.6617], ["S", "4e", 0.4093, 0.2061, 0.1149], ["S", "4e", 0.4342, 0.0886, 0.8154], ["S", "4e", 0.4943, 0.5493, 0.206]], "relaxed_in": "r²SCAN+rVV10", "starting_structure": "a measured one from the Crystallography Open Database"}, "values": {"band_gap_by_PBE0_in_eV": 4.17}, "notes_on_the_results": {"notes": ["Band gap (PBE0): 4.17 eV, direct, at a point near k = (0.15, 0, −0.12). The valence bands are as high at a point near k = (0.09, 0, −0.27), to within 0.01 eV. Spin–orbit coupling, which is left out, may narrow this gap. In our tests on 266 insulators with bismuth, pooled over methods from PBE and r²SCAN to hybrids and G₀W₀, it took 0.45 eV off the gap in the median, and up to 1.7. r²SCAN+rVV10's own gap is 2.86 eV, and direct. Here k is in the reciprocal axes of the conventional cell."]}, "run_times": {"this_calculation": ["PBE0 single point with band energies (88 atoms, 3 k-points, bands at 3 k-points): 4.2 min on 32 vCPUs (Intel Xeon)."]}}